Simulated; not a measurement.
{"formula": "SrIn3Al", "space_group": "I4mm", "property": "plasma frequency and Fermi velocity", "method": {"name": "r²SCAN", "program": "The DFT code and BoltzTraP2 26.3.1", "known_error": "In our tests on 28 metals, its plasma frequencies missed the measured ones by 13% in the median and were mostly too high, most of all in the magnets Fe and FeSn, at 1.7 and 2.6 times the measured."}, "notes": ["BoltzTraP2 interpolated the bands from 6664 irreducible k-points. The sums over the Fermi surface are at 300 K, without spin–orbit coupling. The plasma frequency is Drude's, unscreened. All electrons are taken to have one mean free path λ, which isn't calculated. Correlations that make electrons heavier are left out."], "values": {"plasma_frequency_eV": 4.19, "rms_fermi_velocity_1e5_m_per_s": 9.6, "resistivity_times_mean_free_path_1e-16_ohm_m2": 28.6, "lowest_plasma_frequency_eV": 2.59, "highest_plasma_frequency_eV": 4.79, "resistivity_times_mean_free_path_along_best_axis_1e-16_ohm_m2": 22.6, "resistivity_times_mean_free_path_along_worst_axis_1e-16_ohm_m2": 61.0}, "structure": {"cell": {"a": 4.814, "c": 11.73}, "sites": [["Sr", "2a", 0, 0, 0], ["In", "2a", 0, 0, 0.3924], ["In", "4b", 0, 0.5, 0.2452], ["Al", "2a", 0, 0, 0.6194]], "relaxed_in": "r²SCAN", "starting_structure": "a calculated one from the Alexandria database"}, "ground_state": {"method": "r²SCAN", "program": "dft", "energy_above_hull_meV_per_atom": 24, "magnetic_order": "none"}, "notes_on_the_results": {"notes": ["The plasma frequency is 4.79 eV in the ab plane and 2.59 along c, with a root mean square of 4.19. On their own k-mesh, these sums have 0.20 states per eV and atom at the Fermi level.", "The resistivity times λ is 22.6 × 10⁻¹⁶ Ω m² in the ab plane and 61.0 along c, with a harmonic mean of 28.6."]}, "run_times": {"this_property": ["r²SCAN single point with band energies, 2 runs (5 atoms, 400 k-points): 12 s (bands at 60 k-points) and 18 s (bands at 153 k-points) on 4 vCPUs (AMD EPYC).", "r²SCAN single point with band energies, 10 runs (5 atoms, 400 k-points): from 8 s (bands at 351 k-points) to 38 s (bands at 3,332 k-points) on 16 vCPUs, summing to 3.5 min.", "BoltzTraP2, band interpolation and Boltzmann transport, 5 runs (5 atoms, 4 bands): from 9 s (60 irreducible k-points) to 45 s (2,397 irreducible k-points) on 4 vCPUs (Intel Xeon), summing to 90 s.", "BoltzTraP2, band interpolation and Boltzmann transport (5 atoms, 4 bands, 6,664 irreducible k-points): 3.4 min on 32 vCPUs (AMD EPYC).", "Together these used 2.9 vCPU-hours."]}}